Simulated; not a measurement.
{"formula": "(NH4)2Co(SO4)2·6H2O", "space_group": "P2_1/c", "property": "band gap", "method": {"name": "HSE06, without phonons or spin–orbit coupling", "program": "dft", "known_error": "In our tests on 44 magnetic insulators of 3d metals, HSE06 missed the measured gap, mostly an edge of absorption, by 0.7 eV on average, and was usually too wide."}, "notes": ["Excitations within a partly filled d shell can absorb light far below this gap.", "Coordinates of k are in the reciprocal axes of the conventional cell.", "The remaining notes are on the crystal's structure and ground state.", "r²SCAN+U+rVV10 can choose the wrong magnetic order, or give one to a crystal that really has none."], "caution": "The crystal's structure or ground state is in some doubt; see the notes after the results.", "structure": {"cell": {"a": 6.232, "b": 12.236, "c": 9.062, "beta": 107.18}, "sites": [["N", "4e", 0.3522, 0.1617, 0.6435], ["H", "4e", -0.0095, 0.1901, 0.8575], ["H", "4e", 0.0595, 0.5971, 0.7684], ["H", "4e", 0.089, 0.1193, 0.2608], ["H", "4e", 0.1889, 0.1714, 0.576], ["H", "4e", 0.3162, 0.0857, 0.2291], ["H", "4e", 0.3271, 0.6478, 0.5245], ["H", "4e", 0.343, 0.5593, 0.405], ["H", "4e", 0.3767, 0.0808, 0.6774], ["H", "4e", 0.3875, 0.2115, 0.7385], ["H", "4e", 0.4536, 0.1818, 0.5756], ["Co", "2a", 0, 0, 0], ["S", "4e", 0.2671, 0.6278, 0.0843], ["O", "4e", 0.032, 0.1155, 0.8375], ["O", "4e", 0.0582, 0.6734, 0.1075], ["O", "4e", 0.1611, 0.109, 0.1795], ["O", "4e", 0.2161, 0.5591, 0.9456], ["O", "4e", 0.3051, 0.5696, 0.5015], ["O", "4e", 0.3884, 0.5618, 0.2217], ["O", "4e", 0.4164, 0.7202, 0.0703]], "relaxed_in": "r²SCAN+U+rVV10 (U = 2.3 eV on Co)", "starting_structure": "a measured one from the Crystallography Open Database"}, "values": {"band_gap_eV": 5.08, "gap_type": "direct", "valence_top_at": "zone-boundary point k = (0.5, 0, 0)", "conduction_bottom_at": "zone-boundary point k = (0.5, 0, 0)", "least_direct_gap_eV": 5.08, "sizes_of_the_largest_moments_within_atomic_spheres_μB": {"Co": 2.66}}, "ground_state": {"method": "r²SCAN+U+rVV10", "program": "dft", "energy_above_hull_meV_per_atom": 0, "band_gap_eV": 4.04, "magnetic_order": "ferromagnetic", "kind_of_order_is_decided_in_this_method": false}, "notes_on_the_results": {"notes": ["Both edges belong to the minority spin.", "The conduction bands are as low at the zone-boundary point k = (0.5, 0.5, −0.5), to within 0.01 eV.", "The remaining notes are on the crystal's structure and ground state.", "The magnetic order is undecided, since the lowest states are too close to rank with confidence."]}, "run_times": {"this_property": ["HSE06 single point with band energies (78 atoms, 12 k-points, bands at 6 k-points, spin-polarised): 2.4 min on 32 vCPUs (Intel Xeon)."]}}